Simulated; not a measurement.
{"formula": "Ni3Si", "space_group": "Pm-3m", "property": "dilute substitutional solute", "of": {"solute": "As"}, "method": {"name": "r²SCAN supercell, relaxed in a fixed cell and corrected for its strain", "program": "dft", "known_error": "In pure non-magnetic metals, plain r²SCAN missed 22 measured heats of solution by 0.13 eV on average and up to 0.5, 32 changes of volume by 0.6 Å³ and up to 3.8, with transition metals' the worst, and 18 bindings with a vacancy by 0.07 eV and up to 0.2, and all three heats at saturation were 0.3 to 0.7 eV too high; no compound was checked."}, "notes": ["One atom of As took the place of one of Si or Ni in a supercell of 64 atoms that repeats every 9.8 Å, and the atoms were relaxed in the fixed cell. Each of two unlike sites was calculated."], "caution": "The crystal's structure or ground state is in some doubt; see the notes after the results.", "structure": {"cell": {"a": 3.464}, "sites": [["Ni", "3c", 0, 0.5, 0.5], ["Si", "1a", 0, 0, 0]], "relaxed_in": "r²SCAN", "starting_structure": "a calculated one from the Materials Project"}, "values": {"replaces": "Si", "heat_of_solution_from_its_element_eV": -0.55, "chemical_potential_of_the_replaced_atom_for_that_heat_from_its_element_eV": -1.75, "heat_of_solution_at_saturation_eV": 0.21, "change_of_volume_Å3_per_solute_atom": 3.0}, "ground_state": {"method": "r²SCAN", "program": "dft", "energy_above_hull_meV_per_atom": 0, "magnetic_order": "none"}, "notes_on_the_results": {"notes": ["Its heat of solution on Si is −0.55 eV, counted from black As (space group Cmce, not its usual form), so dissolving it gives off heat. That is for the growth of the host that favours the solute most, with a chemical potential, counted from the element at 0 K, of −1.75 eV for Si, in equilibrium with elemental Ni. The heat would be 1.49 eV on Ni, in the growth that favours each. So those differences needn't be site preferences. The As prefers the site of Si to that of Ni by 2.20 eV where the host is grown poorest in Si, and the site of Si to that of Ni by 1.56 eV where it is poorest in Ni. At saturation the heat on Si is 0.21 eV, with chemical potentials, counted from the elements at 0 K, of −0.76 eV for As and −1.75 eV for Si, in equilibrium with elemental Ni and solid Ni₁₂As₅ (structure by analogy). That heat depends on how stable solid Ni₁₂As₅ really is, for which only a predicted structure was used. The higher the heat at saturation, the less dissolves.", "With the As on Si, relaxing moves the nearest atoms: 12 Ni by 0.03 Å outwards. The As stays on the site, and as nearest neighbours has 12 Ni at 2.48 Å. By the cell's stress and the host's bulk modulus, each atom of As would swell the crystal by 3.0 Å³, or 29% of a mean atom's volume. This state has no moments, and no run started with one on the solute.", "On Ni the As would change the volume by +5.4 Å³, and has 8 Ni at 2.40 Å and 4 Si at 2.63 Å.", "No site between the atoms was calculated. Each cell was relaxed again after the As had been pushed 0.3 Å off its place, so that no symmetry could hold it. That gained no more than 0.02 eV. A lower form may still have been missed. Zero-point motion and the entropy of vibrations are left out.", "The remaining notes are on the crystal's structure and ground state.", "Learned potentials relaxed some other structures of this formula and put them higher, and DFT didn't calculate them, so one may still be lower."]}, "run_times": {"this_property": ["Choice of a supercell: 2 s on 16 vCPUs (Intel Xeon).", "r²SCAN single point (4 atoms, 3,456 k-points): 8 s on 4 vCPUs (Intel Xeon 6975P-C).", "r²SCAN single point, 2 runs (4 atoms, 3,456 k-points): 8 to 9 s each on 4 vCPUs (AMD EPYC).", "r²SCAN single point, 4 runs (64 atoms): from 22 s (3×3×3 k-mesh, spin-polarised) to 72 s (6×6×6 k-mesh) on 16 vCPUs (AMD EPYC), summing to 3.0 min.", "r²SCAN relaxation in a fixed cell, 6 runs (64 atoms, 3×3×3 k-mesh): from 14 s (4 steps) to 1.9 min (5 steps) on 16 vCPUs (AMD EPYC), summing to 4.8 min.", "Together these used 2.1 vCPU-hours.", "Its runs, timed or not, include those on the perfect crystal, but not any shared ones behind its elements' energies and its competing phases."]}}